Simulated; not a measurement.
{"formula": "YPt4In4", "space_group": "P6_3/mmc", "property": "relaxed structure and formation energy", "method": {"name": "r²SCAN", "program": "our DFT code", "known_error": "On alloys and other crystals with few anions or none in our tests, it missed measured formation enthalpies by 0.05 eV per atom and volumes by 1.5% on average. Its competing phases and elements may have used one too. Put on one zero, their energies agreed within 0.13 meV per atom in nine of ten, but about one magnetic run in fifty ended in another state."}, "notes": ["A learned potential took the relaxation's first steps, and DFT finished it. No distortion of lower symmetry was looked for, except any that an order of spins or orbitals brings, so the crystal may be unstable against one.", "The values with spin–orbit coupling rest on a further run, with no atom moved. All the others leave it out. In our tests on six compounds, our DFT code and VASP differed by 0.01 eV per atom on average in the coupling's effect on the formation energy.", "The hull is built from a list of measured and predicted phases of these elements, in the same method. Most of those were relaxed by a learned potential and then loosely by DFT, which in a few left the potential's cell as it was.", "In our tests the cohesive energies of 22 transition metals missed by 0.4 eV per atom on average, and a compound carries its elements' errors in proportion.", "The states at the Fermi level are averaged over about 0.1 eV.", "A label such as Pt1 counts that element's sites, in the structure's order.", "The formation energy is relative to hcp Y (ferromagnetic in r²SCAN, unlike the real metal; the moments lower it by about 40 meV per atom), fcc Pt and tetragonal In.", "Our list of phases has no other structure of this formula, so none was compared."], "structure": {"cell": {"a": 4.567, "c": 20.069}, "sites": [["Y", "2c", "1/3", "2/3", 0.25], ["Pt", "4f", "1/3", "2/3", 0.0946], ["Pt", "4f", "1/3", "2/3", 0.6799], ["In", "4e", 0, 0, 0.1414], ["In", "4f", "1/3", "2/3", 0.5417]], "relaxed_in": "r²SCAN", "before_relaxation": {"source": "a calculated one from the Materials Cloud three-dimensional crystals database, as copied in the data set Massive Atomic Diversity", "space_group": "P6_3/mmc", "cell": {"a": 4.547, "c": 19.869}, "sites": [["Y", "2c", "1/3", "2/3", 0.25], ["Pt", "4f", "1/3", "2/3", 0.0959], ["Pt", "4f", "1/3", "2/3", 0.6801], ["In", "4e", 0, 0, 0.1425], ["In", "4f", "1/3", "2/3", 0.5414]]}}, "values": {"formation_energy_eV_per_atom": -0.824, "energy_above_hull_meV_per_atom": 0, "cohesive_energy_eV_per_atom": 4.87, "band_gap_eV": 0.0, "states_at_fermi_level_per_eV_per_atom": 0.37, "unenhanced_sommerfeld_coefficient_mJ_per_K2_per_mol_of_atoms": 0.87, "density_g_per_cm3": 12.17, "volume_Å3_per_atom": 20.14, "magnetic_order": "none", "formation_energy_with_spin_orbit_eV_per_atom": -0.795, "band_gap_with_spin_orbit_eV": 0.0, "states_at_fermi_level_with_spin_orbit_per_eV_per_atom": 0.38, "dimensions_of_bonding": 3, "is_polar": false, "nearest_neighbours_Å": {"Pt–In": 2.73, "Y–Pt": 2.99}, "neighbours": {"Y": "8 Pt (6 at 2.99 and 2 at 3.12 Å) and 6 In at 3.42 Å", "Pt1": "7 In (1 at 2.73, 3 at 2.80 and 3 at 2.84 Å), 1 Y at 3.12 Å and 3 Pt at 3.14 Å", "Pt2": "4 In (3 at 2.75 and 1 at 2.77 Å), 4 Pt (1 at 2.81 and 3 at 3.14 Å) and 3 Y at 2.99 Å", "In1": "6 Pt (3 at 2.75 and 3 at 2.80 Å), 3 In at 3.31 Å and 3 Y at 3.42 Å", "In2": "5 Pt (1 at 2.73, 1 at 2.77 and 3 at 2.84 Å) and 6 In (3 at 3.12 and 3 at 3.31 Å)"}, "lowest_mixture_of_other_formulas": [{"formula": "YPt2In", "space_group": "P6_3/mmc", "share_of_atoms": 0.444, "formation_energy_eV_per_atom": -1.073, "structure_is_from": "the Materials Project"}, {"formula": "PtIn2", "space_group": "Fm-3m", "share_of_atoms": 0.333, "formation_energy_eV_per_atom": -0.608, "structure_is_from": "the Materials Project"}, {"formula": "PtIn", "space_group": "P6_3/mmc", "share_of_atoms": 0.222, "formation_energy_eV_per_atom": -0.626, "structure_is_from": "OQMD"}], "energy_above_that_mixture_meV_per_atom": -6}, "notes_on_the_results": {"notes": ["The relaxed crystal is itself among the listed phases, one built by analogy with a form of DyPt₄In₄.", "No lower state came from starting with parallel spins."]}, "run_times": {"relaxation_and_ground_state": ["Our DFT code, r²SCAN single point, 4 runs (18 atoms): from 15 s (128 k-points, light settings) to 26 s (128 k-points, spin-polarised, light settings) on 4 vCPUs (AMD EPYC), summing to 90 s.", "Our DFT code, r²SCAN single point (18 atoms, 363 k-points): 12 s on 16 vCPUs (AMD EPYC).", "Our DFT code, r²SCAN relaxation, 2 runs (18 atoms): 12 s (128 k-points, 5 steps) and 15 s (363 k-points, 3 steps) on 16 vCPUs (AMD EPYC).", "Our DFT code, r²SCAN single point with band energies (18 atoms, 162 k-points, bands at 90 k-points): 21 s on 16 vCPUs (AMD EPYC).", "Our DFT code, r²SCAN single point with density of states (18 atoms, 98 k-points, 784-point k-mesh for the density of states): 12 s on 16 vCPUs (AMD EPYC).", "Our DFT code, r²SCAN+SOC single point with density of states (18 atoms, 98 k-points, 784-point k-mesh for the density of states): 54 s on 16 vCPUs (AMD EPYC).", "Together these used 40 vCPU-minutes."]}}